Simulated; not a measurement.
{"material": "amorphous SiO₂/largely crystalline HfO₂ with an oxide layer of 75% Ti and 25% Bi", "family": "dipole layers between amorphous silica and largely crystalline hafnia", "design": {"dopant": "Ti", "codopant": "Bi", "share": 25}, "added_cations_1e14_per_cm2": {"Bi": 1.81, "Ti": 5.44}, "method": "Learned potentials made this structure. NEP89 quenched the two films, and PET-MAD relaxed them, and then, with every mass set to 25 u, melted the middle of the stack at 5000 K, held it at 3200 K for 4.5 ps, cooled it to 1400 K in 9 ps and then to 100 K, and relaxed it. r²SCAN at 500 eV (PAW, Γ point, dipole correction) then relaxed it for up to 12 steps, towards 0.12 eV/Å. Atoms tagged 0 stayed where the potentials put them, and those tagged 2 moved as one body. The undoped stacks' and crystalline oxides' values were calculated beforehand in the DFT code, with the same PAW files. A threshold shift is the vacuum step of a blank, which is the same stack with a layer of HfO₂, less this stack's.", "check_against_measurements": "This method missed its check: for six elements, differences between mean shifts were 0.32 V off, where 0.25 was allowed and predicting no change gives 0.44. That supports a large change's direction, and not its size. The other quantities are unchecked. No measured shift was compared for Bi. Measured with Ti alone, in other stacks: about +0.25 V for 1 nm of its oxide (Maeng et al., Applied Physics Letters 96, 082905, 2010).", "limits": "There is no silicon channel, gate metal or fixed charge, and the layer was put at the interface by hand. The potentials have no explicit long-range electrostatics. PET-MAD's energies favour large dipoles more than r²SCAN's do, so it probably exaggerates differences between layers. The slab's free faces can set its gap. The melt's height is fixed by an assumed volume for each oxide, which the added thickness mostly repeats.", "note": "This is one small glass. Its step scatters from glass to glass by 0.6 to 1.2 V, depending on the layer, so only the mean of many is a prediction. A state's shares are as the DFT code divides it among the atoms, and another division would give other shares.", "zero_of_the_shifts": "The blank only adds HfO₂ to HfO₂, which should shift nothing, yet its vacuum step lies 0.26 ± 0.05 V from that of the stack with no layer, for an unknown cause. So the zero of these shifts is unsure by about that much, and those from the blank were mostly more negative than the measured ones.", "threshold_shift_of_all_cells_V": {"mean": -0.28, "standard_error": 0.057, "cells": 126, "mean_from_the_stack_with_no_layer": -0.018}, "r2SCAN": {"vacuum_step_hafnia_less_silica_eV": -0.74, "slab_gap_eV": 3.09, "highest_filled_state_shares": {"Si": 0.0, "O": 0.95, "Hf": 0.05, "Ti": 0.0, "Bi": 0.0}, "lowest_empty_state_shares": {"Si": 0.0, "O": 0.23, "Hf": 0.03, "Ti": 0.73, "Bi": 0.01}, "threshold_shift_V": -1.113, "largest_force_left_eV_per_angstrom": 0.083, "dopants": {"Bi": {"effective_coordination_number": 4.75, "oxygen_bond_angstrom": 2.269, "share_of_its_oxygens_on_Si": 0.12, "share_of_its_oxygens_on_Hf": 0.62}, "Ti": {"effective_coordination_number": 4.21, "oxygen_bond_angstrom": 1.852, "share_of_its_oxygens_on_Si": 0.12, "share_of_its_oxygens_on_Hf": 0.71}}, "Si_O_Si_bridges": 46, "oxygens_on_one_Si": 4, "O_O_bonds": 0}, "structure_from_the_learned_potentials": {"cell_angstrom": [10.5, 10.5, 29.0], "elements": "Si Si Si O O O O O Si O O O O O O O O O Si O Si O O O Si O O O O O Si O Si O O Si Si O Si Si Si O O O Si O O O Si O O Si O Si Si O O O O O O O O Si O O O Si Si O Si Si Hf O O Hf Hf O Hf O O O O O O Hf O Hf O Hf Hf O O Hf Hf O O O O Hf O O Hf O O O O Hf Hf Hf O Hf O O O O O Hf O O O O O Hf O Hf Hf O Hf O O O Hf O Hf O O O O O Hf O O O Ti Ti Bi Ti O Bi O O O Ti O O O Ti O O O Ti O O O O O", "tags": "10100011001001011011010010101011010110001111011001101101000110010101100012212221222112122222121212221112112111221111212111212122111122222121112111111111111111111111111", "positions_angstrom": [[4.708, 8.103, 11.475], [5.356, 6.507, 5.848], [5.518, 1.678, 9.127], [4.18, 5.397, 5.687], [1.628, 4.806, 5.615], [1.114, 8.47, 7.782], [4.696, 2.664, 10.091], [2.682, 3.262, 11.556], [8.049, 5.33, 6.06], [6.78, 2.412, 8.513], [7.559, 3.074, 13.819], [6.089, 2.103, 5.996], [2.906, 4.525, 7.911], [2.29, 1.521, 9.692], [0.042, 10.028, 5.983], [10.375, 4.901, 11.783], [5.059, 6.852, 12.431], [6.75, 5.894, 5.255], [2.917, 5.604, 9.158], [6.294, 8.665, 16.292], [1.043, 8.726, 6.19], [5.233, 7.977, 9.916], [2.514, 9.02, 5.631], [9.442, 9.755, 8.316], [0.702, 1.785, 9.479], [4.476, 9.098, 7.534], [3.106, 8.512, 11.537], [7.927, 3.803, 6.568], [1.014, 9.986, 12.611], [8.487, 1.21, 6.765], [9.601, 4.032, 10.636], [0.032, 1.101, 10.821], [0.017, 8.71, 8.94], [9.533, 6.938, 16.223], [3.513, 2.834, 5.974], [0.216, 0.903, 12.432], [8.017, 2.114, 12.599], [0.571, 7.324, 5.529], [4.574, 1.642, 6.347], [4.758, 7.742, 8.368], [3.358, 2.047, 10.781], [8.554, 3.022, 11.363], [5.908, 0.37, 9.996], [3.985, 0.899, 11.756], [0.358, 5.767, 5.968], [0.184, 3.297, 9.676], [0.911, 9.205, 10.168], [5.62, 6.753, 7.431], [9.351, 6.058, 8.494], [1.534, 5.811, 10.009], [8.827, 5.005, 9.604], [4.083, 9.208, 5.953], [3.972, 5.214, 10.356], [1.136, 5.907, 11.601], [9.804, 0.37, 7.187], [9.665, 7.404, 9.322], [4.896, 7.964, 5.229], [0.142, 5.61, 7.589], [4.504, 1.344, 7.952], [6.611, 1.331, 12.303], [2.444, 5.544, 12.515], [0.369, 1.413, 7.892], [4.37, 0.25, 5.53], [3.594, 4.598, 11.833], [9.456, 5.36, 5.233], [0.755, 7.413, 12.04], [3.315, 7.041, 8.534], [1.501, 8.79, 11.613], [5.53, 0.366, 11.58], [8.207, 6.273, 7.38], [3.06, 4.377, 6.288], [7.349, 2.369, 6.977], [6.233, 7.654, 18.341], [9.864, 5.201, 23.715], [6.367, 8.008, 23.77], [8.446, 9.914, 19.482], [1.118, 9.159, 23.339], [9.866, 10.451, 23.716], [8.115, 3.908, 23.344], [4.732, 3.41, 18.158], [1.116, 7.689, 21.949], [1.114, 5.165, 21.757], [2.865, 5.201, 23.711], [0.972, 2.047, 13.322], [7.759, 1.127, 18.762], [2.866, 1.325, 22.241], [9.683, 0.223, 17.574], [8.118, 9.158, 23.344], [6.363, 2.758, 23.771], [6.365, 1.322, 22.246], [1.115, 3.909, 23.339], [8.113, 2.437, 21.957], [6.396, 6.416, 20.05], [2.867, 6.575, 22.241], [8.076, 4.991, 19.527], [4.624, 10.414, 21.758], [2.775, 9.041, 19.916], [2.867, 8.011, 23.766], [4.621, 5.165, 21.759], [4.616, 3.909, 23.341], [2.805, 3.918, 19.653], [3.154, 6.399, 20.221], [1.209, 10.291, 19.658], [8.116, 7.688, 21.955], [4.551, 6.298, 18.065], [4.876, 0.949, 17.895], [8.115, 5.162, 21.761], [2.965, 7.472, 18.593], [10.192, 7.19, 18.136], [2.941, 2.38, 18.231], [4.618, 7.689, 21.953], [9.864, 1.323, 22.244], [4.506, 8.813, 18.149], [0.948, 2.86, 18.46], [9.674, 5.06, 17.975], [10.309, 8.85, 19.492], [8.115, 10.413, 21.761], [5.407, 0.109, 16.149], [6.365, 5.199, 23.718], [9.978, 0.93, 20.055], [6.486, 9.228, 19.693], [8.953, 9.378, 15.024], [1.114, 10.414, 21.757], [9.484, 2.263, 18.376], [9.869, 8.01, 23.767], [4.6, 10.227, 19.662], [4.62, 9.159, 23.342], [1.114, 2.438, 21.95], [0.82, 4.596, 19.64], [9.881, 2.405, 16.073], [5.856, 1.307, 20.187], [9.528, 3.571, 20.005], [6.367, 6.572, 22.245], [4.616, 2.439, 21.951], [9.865, 6.574, 22.242], [6.366, 10.449, 23.72], [2.867, 10.451, 23.709], [7.783, 3.392, 17.916], [2.864, 2.761, 23.765], [1.458, 8.34, 17.286], [4.611, 4.94, 19.629], [2.944, 1.156, 20.037], [9.866, 2.76, 23.768], [7.373, 6.85, 14.663], [5.716, 3.213, 14.156], [1.024, 2.129, 15.189], [8.347, 4.89, 16.208], [9.116, 0.514, 15.871], [8.263, 8.364, 18.01], [5.31, 6.66, 14.575], [3.584, 9.792, 15.638], [0.769, 0.314, 15.339], [7.37, 0.765, 16.054], [6.265, 2.4, 18.773], [6.387, 3.829, 19.98], [2.07, 0.413, 17.847], [4.776, 4.092, 12.806], [1.974, 9.855, 16.373], [5.79, 4.634, 15.247], [9.744, 6.284, 20.057], [9.162, 1.013, 13.032], [8.108, 8.081, 15.847], [5.125, 1.689, 14.922], [1.405, 6.11, 18.392], [5.545, 9.36, 12.133], [2.419, 2.572, 16.176], [7.264, 5.972, 17.675]]}, "structure_after_r2SCAN": {"cell_angstrom": [10.5, 10.5, 29.0], "elements": "Si Si Si O O O O O Si O O O O O O O O O Si O Si O O O Si O O O O O Si O Si O O Si Si O Si Si Si O O O Si O O O Si O O Si O Si Si O O O O O O O O Si O O O Si Si O Si Si Hf O O Hf Hf O Hf O O O O O O Hf O Hf O Hf Hf O O Hf Hf O O O O Hf O O Hf O O O O Hf Hf Hf O Hf O O O O O Hf O O O O O Hf O Hf Hf O Hf O O O Hf O Hf O O O O O Hf O O O Ti Ti Bi Ti O Bi O O O Ti O O O Ti O O O Ti O O O O O", "tags": "10100011001001011011010010101011010110001111011001101101000110010101100012212221222112122222121212221112112111221111212111212122111122222121112111111111111111111111111", "positions_angstrom": [[4.723, 8.12, 11.442], [5.356, 6.507, 5.848], [5.519, 1.671, 9.121], [4.18, 5.397, 5.687], [1.628, 4.806, 5.615], [1.114, 8.47, 7.782], [4.711, 2.659, 10.091], [2.761, 3.292, 11.59], [8.049, 5.33, 6.06], [6.78, 2.412, 8.513], [7.572, 3.021, 13.771], [6.089, 2.103, 5.996], [2.906, 4.525, 7.911], [2.274, 1.525, 9.747], [0.042, 10.028, 5.983], [10.379, 4.951, 11.785], [5.011, 6.855, 12.371], [6.75, 5.894, 5.255], [2.922, 5.604, 9.154], [6.186, 8.45, 15.808], [1.043, 8.726, 6.19], [5.259, 7.988, 9.893], [2.514, 9.02, 5.631], [9.442, 9.755, 8.316], [0.698, 1.783, 9.466], [4.476, 9.098, 7.534], [3.132, 8.554, 11.471], [7.927, 3.803, 6.568], [1.043, 10.034, 12.522], [8.487, 1.21, 6.765], [9.641, 4.052, 10.641], [-0.084, 1.025, 10.69], [0.017, 8.71, 8.94], [9.532, 6.9, 15.822], [3.513, 2.834, 5.974], [0.174, 0.892, 12.294], [8.018, 2.099, 12.531], [0.571, 7.324, 5.529], [4.574, 1.642, 6.347], [4.758, 7.742, 8.368], [3.374, 2.061, 10.801], [8.595, 3.03, 11.343], [5.892, 0.341, 9.955], [3.998, 0.891, 11.746], [0.358, 5.767, 5.968], [0.25, 3.307, 9.723], [0.936, 9.197, 10.137], [5.62, 6.753, 7.431], [9.351, 6.058, 8.494], [1.543, 5.829, 10.007], [8.853, 4.984, 9.587], [4.083, 9.208, 5.953], [3.992, 5.218, 10.331], [1.155, 5.939, 11.599], [9.804, 0.37, 7.187], [9.666, 7.403, 9.321], [4.896, 7.964, 5.229], [0.142, 5.61, 7.589], [4.504, 1.344, 7.952], [6.619, 1.343, 12.202], [2.462, 5.573, 12.503], [0.369, 1.413, 7.892], [4.37, 0.25, 5.53], [3.636, 4.653, 11.829], [9.456, 5.36, 5.233], [0.79, 7.448, 12.046], [3.315, 7.041, 8.534], [1.535, 8.809, 11.574], [5.529, 0.35, 11.541], [8.207, 6.273, 7.38], [3.06, 4.377, 6.288], [7.349, 2.369, 6.977], [6.212, 7.656, 17.939], [9.804, 5.23, 23.284], [6.307, 8.037, 23.339], [8.403, 9.939, 19.051], [1.057, 9.188, 22.908], [9.806, 10.48, 23.285], [8.055, 3.937, 22.913], [4.683, 3.441, 17.758], [1.056, 7.718, 21.518], [1.054, 5.193, 21.326], [2.804, 5.23, 23.28], [0.886, 2.15, 13.031], [7.709, 1.153, 18.363], [2.806, 1.354, 21.81], [9.635, 0.232, 17.171], [8.058, 9.187, 22.913], [6.303, 2.787, 23.34], [6.305, 1.351, 21.815], [1.055, 3.938, 22.908], [8.053, 2.466, 21.526], [6.323, 6.436, 19.63], [2.806, 6.604, 21.81], [8.033, 4.998, 19.124], [4.564, 10.443, 21.327], [2.737, 9.069, 19.447], [2.807, 8.04, 23.335], [4.561, 5.194, 21.328], [4.556, 3.938, 22.91], [2.754, 3.961, 19.226], [3.146, 6.458, 19.775], [1.149, 10.309, 19.228], [8.056, 7.717, 21.524], [4.522, 6.335, 17.609], [4.801, 0.97, 17.51], [8.055, 5.19, 21.33], [2.926, 7.505, 18.143], [10.143, 7.18, 17.737], [2.902, 2.401, 17.838], [4.558, 7.718, 21.522], [9.803, 1.352, 21.812], [4.5, 8.887, 17.66], [0.903, 2.836, 18.086], [9.686, 5.029, 17.599], [10.253, 8.867, 19.063], [8.055, 10.441, 21.33], [5.285, -0.064, 15.854], [6.305, 5.228, 23.287], [9.927, 0.94, 19.634], [6.445, 9.246, 19.259], [9.019, 9.294, 14.662], [1.054, 10.443, 21.326], [9.432, 2.283, 17.972], [9.809, 8.039, 23.336], [4.558, 10.252, 19.248], [4.559, 9.188, 22.91], [1.053, 2.467, 21.518], [0.759, 4.594, 19.221], [9.77, 2.425, 15.74], [5.8, 1.329, 19.768], [9.473, 3.578, 19.616], [6.307, 6.601, 21.814], [4.556, 2.468, 21.52], [9.805, 6.602, 21.811], [6.306, 10.478, 23.288], [2.807, 10.48, 23.278], [7.728, 3.414, 17.515], [2.804, 2.79, 23.334], [1.383, 8.346, 16.864], [4.562, 4.975, 19.205], [2.882, 1.176, 19.616], [9.806, 2.789, 23.337], [7.372, 6.67, 14.342], [5.714, 3.151, 14.096], [0.936, 2.212, 14.899], [8.328, 4.847, 15.788], [9.038, 0.462, 15.466], [8.208, 8.419, 17.529], [5.296, 6.523, 14.498], [3.481, 9.73, 15.199], [0.697, 0.398, 14.986], [7.28, 0.514, 15.707], [6.211, 2.433, 18.367], [6.332, 3.853, 19.578], [2.034, 0.422, 17.409], [4.827, 4.216, 12.825], [1.881, 9.857, 15.953], [5.893, 4.465, 15.272], [9.67, 6.316, 19.64], [9.136, 0.962, 12.963], [8.11, 8.008, 15.452], [5.065, 1.603, 14.723], [1.37, 6.15, 18.014], [5.575, 9.359, 12.119], [2.369, 2.68, 15.805], [7.316, 6.012, 17.307]]}, "run_times": ["melt and quench of 2 cells with the learned potential PET-MAD, 64 runs (167 atoms): 2,158 to 6,281 s each on 4 vCPUs (AMD EPYC, Intel Xeon).", "r²SCAN relaxation, 128 runs (167 atoms): 103 to 1,185 s each on 16 vCPUs (AMD EPYC, Intel Xeon).", "HSE06 single point, 4 runs (167 atoms): 488 to 725 s each on 16 vCPUs (AMD EPYC, Intel Xeon)."]}